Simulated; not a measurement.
{"formula": "Rb2AgTaS4", "space_group": "Fddd", "property": "phonon spectrum", "method": {"name": "harmonic phonons by finite displacements in r²SCAN+rVV10", "program": "The DFT code for the forces and phonopy 4.13 for the interpolation, with our own scripts for the force constants and sums", "known_error": "In our tests of r²SCAN on insulators without moments, the highest optical frequency at Γ, without any longitudinal shift, was typically 1.3% from the measured one (91 crystals) and the entropy at 298 K 1.2% (62), with nine in ten within about 6 and 4%, but one soft polar mode was 30% too low."}, "notes": ["The force constants are from frozen waves at 5 distinct wavevectors, on a superlattice that is at least 11 Å across.", "The LO–TO splitting is from Born charges and ε∞ found by perturbation theory with r²SCAN.", "The sums over the modes are given whether or not the crystal survives to each temperature, and leave out anharmonicity and thermal expansion.", "An instability between the calculated wavevectors could be missed, as could a weak one to a uniform strain.", "The Debye temperature is that of a Debye spectrum with the same mean frequency, and can lie far from the usual one, which rests on the sound waves.", "The dispersion's lines are in the reciprocal axes of the conventional cell, and run from Γ up to the wave that doubles the primitive cell. A point with * is interpolated, which is least sure for the lowest branches, and can make a real mode imaginary. At ζ = 0 the longitudinal modes have their shift for that direction.", "Wavevectors q are in the reciprocal axes of the conventional cell. After ≡ comes the shortest equivalent one.", "The values leave out spin–orbit coupling.", "The remaining notes are on the crystal's structure and ground state.", "r²SCAN+rVV10 puts Cu's and Ag's filled d levels too high, so such a compound's gap is typically 0.6 to 1.1 eV too narrow, and can close."], "caution": "Some of these results are doubtful; see the notes after them.", "values": {"has_imaginary_modes": null, "highest_frequency_cm-1": 430, "optical_frequencies_at_gamma_cm-1": [10, 26, 28, 40, 43, 46, 48, 51, 65, 67, 69, 74, 78, 79, 83, 84, 86, 87, 87, 91, 91, 139, 141, 151, 152, 155, 159, 174, 176, 198, 201, 202, 203, 244, 244, 251, 252, 397, 404, 405, 409, 413, 425, 428, 430], "frequencies_at_zone_boundary_cm-1": {"q = (0, 0, 1)": [13, 13, 22, 22, 30, 30, 33, 33, 48, 48, 57, 57, 65, 65, 75, 75, 81, 81, 86, 86, 91, 91, 97, 97, 140, 140, 152, 152, 157, 157, 175, 175, 201, 201, 202, 202, 244, 244, 252, 252, 399, 399, 410, 410, 424, 424, 429, 429], "q = (1/2, 1/2, 1/2)": [20, 28, 35, 38, 39, 39, 43, 48, 51, 54, 58, 62, 70, 74, 77, 79, 83, 86, 88, 89, 99, 102, 106, 108, 114, 114, 146, 146, 151, 153, 168, 169, 205, 206, 206, 208, 242, 244, 255, 255, 406, 407, 410, 414, 415, 425, 428, 429], "q = (1, 0, 0) ≡ (0, 1, 1)": [25, 25, 33, 33, 37, 37, 46, 46, 47, 47, 59, 59, 67, 67, 72, 72, 77, 77, 89, 89, 90, 90, 95, 95, 140, 140, 146, 146, 158, 158, 172, 172, 198, 198, 204, 204, 245, 245, 252, 252, 404, 404, 411, 411, 422, 422, 428, 428], "q = (0, 1, 0)": [26, 26, 29, 29, 42, 42, 47, 47, 48, 48, 52, 52, 68, 68, 75, 75, 77, 77, 85, 85, 92, 92, 94, 94, 140, 140, 146, 146, 158, 158, 172, 172, 198, 198, 204, 204, 245, 245, 252, 252, 403, 403, 414, 414, 421, 421, 429, 429]}, "dispersion_cm-1": {"(ζ, 0, 0)": {"ζ = 0": [0, 0, 0, 10, 26, 28, 40, 43, 48, 50, 51, 65, 67, 69, 78, 79, 79, 84, 85, 86, 87, 87, 91, 91, 140, 141, 151, 152, 155, 159, 174, 176, 198, 201, 202, 203, 244, 251, 251, 252, 404, 405, 409, 413, 422, 425, 428, 430], "ζ = 1/2*": [12, 32, 36, 37, 38, 41, 42, 47, 51, 53, 58, 66, 70, 74, 74, 76, 85, 86, 89, 90, 98, 101, 105, 109, 114, 114, 146, 147, 151, 153, 167, 170, 205, 205, 206, 209, 242, 244, 255, 256, 405, 407, 410, 414, 419, 421, 428, 429], "ζ = 1": [25, 25, 33, 33, 37, 37, 46, 46, 47, 47, 59, 59, 67, 67, 72, 72, 77, 77, 89, 89, 90, 90, 95, 95, 140, 140, 146, 146, 158, 158, 172, 172, 198, 198, 204, 204, 245, 245, 252, 252, 404, 404, 411, 411, 422, 422, 428, 428]}, "(0, ζ, 0)": {"ζ = 0": [0, 0, 0, 10, 26, 28, 40, 43, 46, 50, 51, 66, 67, 69, 74, 78, 79, 83, 84, 86, 87, 91, 91, 102, 139, 141, 151, 152, 155, 159, 174, 176, 198, 201, 203, 204, 244, 244, 251, 252, 397, 405, 409, 413, 422, 425, 428, 430], "ζ = 1/2*": [14, 19, 21, 32, 34, 35, 37, 45, 46, 50, 50, 61, 67, 67, 75, 75, 81, 83, 84, 86, 88, 91, 93, 99, 139, 141, 149, 150, 156, 159, 173, 173, 197, 200, 204, 205, 244, 244, 252, 252, 399, 407, 408, 416, 421, 422, 428, 430], "ζ = 1": [26, 26, 29, 29, 42, 42, 47, 47, 48, 48, 52, 52, 68, 68, 75, 75, 77, 77, 85, 85, 92, 92, 94, 94, 140, 140, 146, 146, 158, 158, 172, 172, 198, 198, 204, 204, 245, 245, 252, 252, 403, 403, 414, 414, 421, 421, 429, 429]}, "(0, 0, ζ)": {"ζ = 0": [0, 0, 0, 10, 26, 28, 40, 43, 46, 48, 52, 65, 67, 69, 74, 78, 79, 83, 86, 87, 87, 91, 91, 99, 139, 141, 151, 153, 155, 159, 174, 176, 201, 201, 202, 203, 244, 244, 251, 252, 397, 404, 405, 413, 424, 425, 428, 430], "ζ = 1/2*": [8, 9, 18, 19, 24, 26, 39, 39, 47, 48, 52, 65, 66, 66, 75, 77, 77, 84, 84, 87, 91, 91, 92, 99, 139, 140, 152, 153, 155, 159, 174, 176, 201, 201, 202, 203, 244, 244, 251, 252, 398, 401, 407, 412, 424, 424, 428, 430], "ζ = 1": [13, 13, 22, 22, 30, 30, 33, 33, 48, 48, 57, 57, 65, 65, 75, 75, 81, 81, 86, 86, 91, 91, 97, 97, 140, 140, 152, 152, 157, 157, 175, 175, 201, 201, 202, 202, 244, 244, 252, 252, 399, 399, 410, 410, 424, 424, 429, 429]}}, "density_of_states": {"bin_width_cm-1": 25, "percent_of_modes": [3, 15, 13, 17, 2, 7, 9, 1, 7, 4, 4, 0, 0, 0, 0, 0, 12, 5]}, "mean_frequency_cm-1": 164, "mean_frequency_by_element_cm-1": {"Rb": 67, "Ag": 83, "Ta": 152, "S": 235}, "debye_temperature_of_the_mean_frequency_K": 314, "widest_gap_cm-1": 141, "branch_groups": [{"branches": 30, "range_cm-1": [0, 159], "kinetic_energy_percent": {"Rb": 40, "S": 26, "Ag": 18, "Ta": 15}}, {"branches": 2, "range_cm-1": [167, 176], "kinetic_energy_percent": {"S": 98}}, {"branches": 4, "range_cm-1": [197, 209], "kinetic_energy_percent": {"S": 92}}, {"branches": 4, "range_cm-1": [242, 256], "kinetic_energy_percent": {"S": 90}}, {"branches": 8, "range_cm-1": [397, 430], "kinetic_energy_percent": {"S": 85, "Ta": 15}}], "zero_point_energy_meV_per_atom": 30.4, "vibrational_free_energy_meV_per_atom": {"50 K": 29, "100 K": 22, "200 K": -4, "298 K": -41, "600 K": -195, "1000 K": -459}, "vibrational_entropy_J_per_K_mol_atoms": {"50 K": 8.4, "100 K": 17.9, "200 K": 31.2, "298 K": 40.1, "600 K": 56.8, "1000 K": 69.4}, "isochoric_heat_capacity_J_per_K_mol_atoms": {"50 K": 10.8, "100 K": 16.6, "200 K": 21.4, "298 K": 23.1, "600 K": 24.4, "1000 K": 24.8}, "isochoric_specific_heat_at_298_K_J_per_g_K": 0.314, "mean_on_site_force_constant_N_per_m": {"Rb": 26, "Ag": 67, "Ta": 446, "S": 135}, "rms_displacement_along_one_axis_at_298_K_Å": null, "rms_displacement_along_one_axis_at_0_K_Å": null, "rms_displacement_by_axis_at_298_K_Å": null}, "structure": {"origin_choice": 2, "cell": {"a": 5.923, "b": 13.451, "c": 23.282}, "sites": [["Rb", "16g", 0.125, 0.125, 0.4443], ["Ag", "8a", 0.125, 0.125, 0.125], ["Ta", "8b", 0.125, 0.125, 0.625], ["S", "32h", 0.09, 0.274, 0.9322]], "relaxed_in": "r²SCAN+rVV10", "starting_structure": "a measured one from the Crystallography Open Database"}, "ground_state": {"method": "r²SCAN+rVV10", "program": "dft", "energy_above_hull_meV_per_atom": 0, "magnetic_order": "none"}, "notes_on_the_results": {"notes": ["The optical frequencies at Γ are without the shift of the longitudinal modes, which takes none above the highest.", "The zone's boundary is listed only where a wave doubles the cell. The softest mode there has 30% of its kinetic energy on Rb, 30% on Ta, 22% on S and 18% on Ag.", "A mode at Γ or on the zone's boundary is too soft, beside the calculation's noise, to be sure of its frequency or that it's real, so the displacements are unsettled and may be far off, and the sums at 50 to 200 K are less sure than the rest."]}, "run_times": {"this_property": ["r²SCAN+rVV10 single point (16 atoms, 40 k-points): 25 s on 4 vCPUs (AMD EPYC).", "r²SCAN+rVV10 single point, 59 runs: from 10 s (16 atoms, 40 k-points) to 34 s (32 atoms, 20 k-points) on 16 vCPUs, summing to 23 min.", "r²SCAN DFPT permittivity and Born charges with their ground state (16 atoms, 40 k-points, further k-points of its own for the field's response): 22 s on 16 vCPUs (AMD EPYC).", "phonopy, phonon spectrum and thermal properties from given force constants (16 atoms): 5 s on 4 vCPUs (AMD EPYC).", "phonopy, phonon density of states from given force constants (16 atoms): 3 s on 4 vCPUs (AMD EPYC).", "phonopy, phonon dispersion from given force constants (16 atoms): 2 s on 4 vCPUs (AMD EPYC).", "Together these used 6.2 vCPU-hours."]}}